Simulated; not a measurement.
{"material": "amorphous SiO₂/largely crystalline HfO₂ with an oxide layer of 50% Na and 50% Zr", "family": "dipole layers between amorphous silica and largely crystalline hafnia", "design": {"dopant": "Zr", "codopant": "Na", "share": 50}, "added_cations_1e14_per_cm2": {"Na": 3.63, "Zr": 3.63}, "method": "Learned potentials made this structure. NEP89 quenched the two films, and PET-MAD relaxed them, and then, with every mass set to 25 u, melted the middle of the stack at 5000 K, held it at 3200 K for 4.5 ps, cooled it to 1400 K in 9 ps and then to 100 K, and relaxed it. r²SCAN at 500 eV (PAW, Γ point, dipole correction) then relaxed it for up to 12 steps, towards 0.12 eV/Å. Atoms tagged 0 stayed where the potentials put them, and those tagged 2 moved as one body. The undoped stacks' and crystalline oxides' values were calculated beforehand in the DFT code, with the same PAW files. A threshold shift is the vacuum step of a blank, which is the same stack with a layer of HfO₂, less this stack's.", "check_against_measurements": "This method missed its check: for six elements, differences between mean shifts were 0.32 V off, where 0.25 was allowed and predicting no change gives 0.44. That supports a large change's direction, and not its size. The other quantities are unchecked. No measured shift was compared for Na. No measured shift was compared for Zr.", "limits": "There is no silicon channel, gate metal or fixed charge, and the layer was put at the interface by hand. The potentials have no explicit long-range electrostatics. PET-MAD's energies favour large dipoles more than r²SCAN's do, so it probably exaggerates differences between layers. The slab's free faces can set its gap. The melt's height is fixed by an assumed volume for each oxide, which the added thickness mostly repeats.", "note": "This is one small glass. Its step scatters from glass to glass by 0.6 to 1.2 V, depending on the layer, so only the mean of many is a prediction. A state's shares are as the DFT code divides it among the atoms, and another division would give other shares.", "zero_of_the_shifts": "The blank only adds HfO₂ to HfO₂, which should shift nothing, yet its vacuum step lies 0.26 ± 0.05 V from that of the stack with no layer, for an unknown cause. So the zero of these shifts is unsure by about that much, and those from the blank were mostly more negative than the measured ones.", "threshold_shift_of_all_cells_V": {"mean": -0.966, "standard_error": 0.083, "cells": 127, "mean_from_the_stack_with_no_layer": -0.701}, "r2SCAN": {"vacuum_step_hafnia_less_silica_eV": -0.993, "slab_gap_eV": 4.003, "highest_filled_state_shares": {"Si": 0.04, "O": 0.94, "Hf": 0.0, "Zr": 0.02, "Na": 0.0}, "lowest_empty_state_shares": {"Si": 0.01, "O": 0.4, "Hf": 0.11, "Zr": 0.47, "Na": 0.01}, "threshold_shift_V": -0.84, "largest_force_left_eV_per_angstrom": 0.117, "dopants": {"Na": {"effective_coordination_number": 4.13, "oxygen_bond_angstrom": 2.381, "share_of_its_oxygens_on_Si": 0.69, "share_of_its_oxygens_on_Hf": 0.31}, "Zr": {"effective_coordination_number": 4.62, "oxygen_bond_angstrom": 2.046, "share_of_its_oxygens_on_Si": 0.56, "share_of_its_oxygens_on_Hf": 0.39}}, "Si_O_Si_bridges": 44, "oxygens_on_one_Si": 10, "O_O_bonds": 0}, "structure_from_the_learned_potentials": {"cell_angstrom": [10.5, 10.5, 29.0], "elements": "Si O O O O Si O Si O O O O O O O O Si O O O O Si Si O Si Si Si Si O O O O O O O O O Si O O O Si Si O O O Si O Si Si Si Si O O Si O O O O O O O Si Si O O Si Si O Si O O Hf O O O Hf O O Hf O Hf Hf Hf O O O Hf Hf Hf O O O O O O O O O O O Hf O Hf Hf O O O Hf Hf O Hf O Hf O O O O O Hf Hf O O O O O Hf O O O O Hf Hf O Hf O O O O O O O Hf Hf O Zr O O O Na O Na Zr Na O O Na Zr Zr O O O", "tags": "111110011001101000000000011101110111111111001001100110110110101100000001212111111121211212121212122122221121111111212222212221112212211122221222111111111111111111", "positions_angstrom": [[1.132, 9.661, 11.574], [5.455, 3.688, 10.877], [1.479, 0.865, 18.493], [1.367, 8.125, 11.127], [4.113, 10.45, 10.582], [8.188, 0.898, 6.952], [1.486, 5.811, 5.304], [3.749, 0.433, 12.094], [8.283, 0.769, 13.574], [5.612, 6.841, 7.3], [10.018, 4.666, 8.563], [8.012, 3.302, 9.927], [0.303, 6.025, 12.295], [2.063, 1.444, 7.923], [8.622, 9.048, 10.661], [3.98, 1.221, 5.975], [5.26, 0.381, 6.546], [0.76, 6.857, 7.619], [5.217, 0.581, 8.146], [10.128, 4.132, 6.056], [8.543, 2.496, 7.279], [6.962, 6.324, 8.098], [1.515, 7.2, 6.213], [6.756, 0.891, 6.14], [4.861, 9.972, 9.254], [1.522, 6.538, 11.354], [8.946, 2.028, 10.058], [4.847, 3.089, 12.261], [9.312, 0.175, 5.978], [3.643, 2.048, 11.942], [7.463, 5.104, 11.92], [2.895, 6.273, 12.224], [3.102, 7.544, 6.426], [10.286, 9.999, 12.333], [4.8, 0.155, 13.304], [2.397, 10.11, 12.526], [6.233, 9.322, 9.767], [0.36, 6.058, 13.94], [1.387, 0.051, 10.233], [10.274, 1.793, 9.197], [6.579, 5.52, 9.445], [1.626, 1.087, 15.651], [1.259, 4.335, 6.017], [4.125, 8.691, 8.561], [1.527, 5.766, 9.922], [7.865, 5.227, 7.233], [2.407, 1.551, 6.293], [8.462, 8.579, 13.311], [8.584, 10.023, 12.174], [0.943, 5.465, 8.44], [9.067, 4.085, 7.312], [7.753, 9.141, 9.312], [6.123, 2.331, 12.959], [0.387, 9.993, 7.842], [6.479, 0.726, 13.357], [0.397, 7.573, 14.543], [1.448, 0.438, 5.597], [6.871, 10.126, 12.198], [1.732, 5.178, 14.289], [7.754, 7.709, 8.531], [8.661, 1.034, 11.176], [8.077, 10.421, 8.298], [6.901, 4.428, 10.629], [3.226, 5.471, 13.63], [0.643, 8.482, 5.66], [5.111, 9.277, 6.221], [0.287, 9.986, 6.219], [4.492, 8.036, 7.104], [2.027, 2.975, 5.559], [0.948, 0.635, 8.844], [1.867, 4.512, 7.52], [2.966, 1.363, 14.742], [8.512, 9.624, 22.158], [6.411, 4.411, 17.947], [4.631, 9.617, 23.644], [6.126, 2.605, 19.683], [10.283, 0.882, 19.595], [8.27, 9.406, 16.15], [8.236, 2.654, 16.198], [2.312, 6.095, 18.495], [7.044, 6.759, 15.545], [4.997, 7.856, 19.552], [0.677, 0.863, 23.255], [2.24, 9.554, 18.297], [7.397, 0.875, 21.875], [8.772, 6.113, 20.058], [0.791, 9.525, 19.804], [5.929, 0.87, 23.269], [7.599, 6.088, 18.39], [3.269, 6.108, 22.164], [3.592, 9.558, 19.839], [1.822, 9.61, 23.682], [6.1, 6.121, 19.802], [4.631, 6.112, 23.646], [3.563, 6.172, 20.065], [1.824, 6.108, 23.683], [1.109, 4.523, 18.036], [7.076, 6.124, 23.696], [1.826, 2.609, 23.682], [8.921, 4.508, 18.04], [4.681, 4.368, 21.681], [0.679, 7.861, 23.26], [4.677, 0.865, 21.683], [0.678, 4.361, 23.258], [2.271, 2.774, 18.345], [3.98, 1.033, 17.716], [4.634, 2.62, 23.638], [6.362, 7.806, 17.894], [7.65, 2.699, 18.163], [10.222, 7.83, 19.574], [9.485, 5.558, 14.623], [5.073, 0.888, 19.451], [3.622, 4.442, 18.09], [10.2, 4.415, 19.597], [9.924, 0.875, 21.671], [3.614, 2.568, 19.976], [9.929, 7.869, 21.676], [4.682, 7.86, 21.686], [9.882, 9.624, 23.629], [5.928, 4.37, 23.271], [8.514, 6.124, 22.164], [6.364, 0.815, 15.053], [7.399, 7.872, 21.878], [7.077, 2.622, 23.691], [7.074, 9.622, 23.688], [8.791, 9.593, 19.973], [5.013, 4.323, 19.542], [6.113, 9.588, 19.663], [2.15, 0.86, 21.867], [9.883, 6.119, 23.637], [8.806, 2.616, 19.915], [8.512, 2.625, 22.16], [3.267, 9.611, 22.165], [0.843, 6.136, 19.94], [7.705, 9.588, 18.242], [3.811, 7.516, 17.831], [9.926, 4.372, 21.675], [2.155, 7.859, 21.874], [7.399, 4.377, 21.88], [2.151, 4.36, 21.869], [1.228, 7.791, 18.033], [9.885, 2.62, 23.631], [5.93, 7.868, 23.273], [3.267, 2.612, 22.16], [2.183, 10.14, 16.305], [4.476, 0.506, 15.717], [4.698, 9.057, 15.612], [0.819, 2.736, 19.815], [0.141, 0.83, 15.095], [2.336, 8.697, 14.504], [1.548, 2.458, 16.502], [7.268, 7.342, 11.754], [8.793, 7.75, 14.99], [10.299, 3.967, 16.153], [3.996, 6.39, 14.729], [6.599, 0.842, 17.913], [7.626, 4.308, 14.02], [5.193, 7.287, 16.108], [8.685, 0.847, 15.549], [9.131, 0.749, 17.934], [8.909, 7.711, 18.032], [4.198, 4.221, 13.254]]}, "structure_after_r2SCAN": {"cell_angstrom": [10.5, 10.5, 29.0], "elements": "Si O O O O Si O Si O O O O O O O O Si O O O O Si Si O Si Si Si Si O O O O O O O O O Si O O O Si Si O O O Si O Si Si Si Si O O Si O O O O O O O Si Si O O Si Si O Si O O Hf O O O Hf O O Hf O Hf Hf Hf O O O Hf Hf Hf O O O O O O O O O O O Hf O Hf Hf O O O Hf Hf O Hf O Hf O O O O O Hf Hf O O O O O Hf O O O O Hf Hf O Hf O O O O O O O Hf Hf O Zr O O O Na O Na Zr Na O O Na Zr Zr O O O", "tags": "111110011001101000000000011101110111111111001001100110110110101100000001212111111121211212121212122122221121111111212222212221112212211122221222111111111111111111", "positions_angstrom": [[1.206, 9.612, 11.523], [5.493, 3.641, 10.78], [1.788, 0.724, 18.337], [1.471, 8.075, 11.104], [4.114, 10.438, 10.571], [8.188, 0.898, 6.952], [1.486, 5.811, 5.304], [3.77, 0.42, 12.08], [8.39, 0.671, 13.426], [5.612, 6.841, 7.3], [10.018, 4.666, 8.563], [8.049, 3.293, 9.935], [0.458, 5.93, 12.263], [2.063, 1.444, 7.923], [8.662, 8.947, 10.623], [3.98, 1.221, 5.975], [5.26, 0.381, 6.546], [0.76, 6.857, 7.619], [5.217, 0.581, 8.146], [10.128, 4.132, 6.056], [8.543, 2.496, 7.279], [6.962, 6.324, 8.098], [1.515, 7.2, 6.213], [6.756, 0.891, 6.14], [4.861, 9.972, 9.254], [1.646, 6.491, 11.318], [8.933, 1.983, 10.044], [4.944, 3.016, 12.169], [9.312, 0.175, 5.978], [3.685, 2.031, 11.899], [7.453, 5.05, 11.944], [3.045, 6.216, 12.144], [3.102, 7.544, 6.426], [10.342, 9.952, 12.226], [4.877, 0.094, 13.219], [2.44, 10.071, 12.504], [6.247, 9.346, 9.762], [0.555, 5.962, 13.899], [1.453, 0.008, 10.189], [10.294, 1.787, 9.224], [6.617, 5.53, 9.458], [1.772, 0.956, 15.457], [1.259, 4.335, 6.017], [4.125, 8.691, 8.561], [1.597, 5.734, 9.889], [7.865, 5.227, 7.233], [2.407, 1.551, 6.293], [8.639, 8.437, 13.288], [8.652, 9.886, 12.13], [0.943, 5.465, 8.44], [9.067, 4.085, 7.312], [7.761, 9.134, 9.307], [6.228, 2.204, 12.777], [0.387, 9.993, 7.842], [6.586, 0.628, 13.252], [0.61, 7.478, 14.494], [1.448, 0.438, 5.597], [6.935, 9.895, 12.227], [1.938, 5.096, 14.228], [7.754, 7.709, 8.531], [8.575, 0.903, 11.052], [8.077, 10.421, 8.298], [6.931, 4.411, 10.616], [3.411, 5.41, 13.539], [0.643, 8.482, 5.66], [5.111, 9.277, 6.221], [0.287, 9.986, 6.219], [4.492, 8.036, 7.104], [2.027, 2.975, 5.559], [0.948, 0.635, 8.844], [1.867, 4.512, 7.52], [3.095, 1.313, 14.565], [8.822, 9.491, 21.928], [6.668, 4.28, 17.72], [4.941, 9.484, 23.414], [6.409, 2.505, 19.49], [10.569, 0.757, 19.368], [8.396, 9.333, 15.993], [8.432, 2.56, 15.998], [2.584, 5.963, 18.282], [7.327, 6.538, 15.598], [5.289, 7.747, 19.359], [0.987, 0.73, 23.025], [2.504, 9.41, 18.102], [7.707, 0.742, 21.645], [9.056, 6.01, 19.795], [1.07, 9.372, 19.576], [6.238, 0.737, 23.038], [7.864, 5.966, 18.096], [3.579, 5.975, 21.934], [3.875, 9.428, 19.615], [2.132, 9.477, 23.452], [6.395, 6.004, 19.544], [4.941, 5.979, 23.416], [3.862, 6.035, 19.837], [2.133, 5.975, 23.453], [1.378, 4.411, 17.81], [7.386, 5.991, 23.466], [2.136, 2.476, 23.452], [9.183, 4.368, 17.824], [4.991, 4.235, 21.45], [0.989, 7.728, 23.029], [4.987, 0.732, 21.453], [0.988, 4.228, 23.028], [2.54, 2.645, 18.126], [4.238, 0.966, 17.51], [4.944, 2.487, 23.407], [6.628, 7.764, 17.735], [7.914, 2.591, 17.987], [10.487, 7.686, 19.317], [9.698, 5.447, 14.587], [5.348, 0.79, 19.253], [3.892, 4.306, 17.861], [10.48, 4.297, 19.365], [10.234, 0.742, 21.441], [3.9, 2.444, 19.76], [10.238, 7.736, 21.445], [4.991, 7.727, 21.456], [10.191, 9.491, 23.399], [6.238, 4.237, 23.04], [8.824, 5.991, 21.934], [6.502, 0.769, 14.931], [7.709, 7.739, 21.648], [7.387, 2.489, 23.46], [7.384, 9.489, 23.458], [9.089, 9.441, 19.744], [5.288, 4.218, 19.31], [6.391, 9.493, 19.516], [2.46, 0.728, 21.637], [10.192, 5.986, 23.407], [9.101, 2.488, 19.71], [8.822, 2.492, 21.93], [3.577, 9.478, 21.935], [1.136, 6.01, 19.727], [7.939, 9.485, 18.068], [4.093, 7.393, 17.629], [10.236, 4.239, 21.444], [2.465, 7.726, 21.644], [7.709, 4.244, 21.65], [2.461, 4.227, 21.639], [1.5, 7.648, 17.799], [10.195, 2.487, 23.401], [6.24, 7.735, 23.043], [3.577, 2.479, 21.93], [2.399, 10.031, 16.102], [4.608, 0.423, 15.524], [4.952, 8.972, 15.462], [1.102, 2.621, 19.588], [0.299, 0.675, 14.89], [2.614, 8.499, 14.369], [1.667, 2.288, 16.362], [7.313, 7.292, 11.758], [9.026, 7.631, 14.976], [10.525, 3.814, 15.965], [4.202, 6.355, 14.594], [6.871, 0.732, 17.753], [7.745, 4.297, 14.077], [5.434, 7.211, 15.974], [8.849, 0.75, 15.388], [9.397, 0.65, 17.72], [9.203, 7.575, 17.722], [4.377, 4.157, 13.196]]}, "run_times": ["melt and quench of 2 cells with the learned potential PET-MAD, 64 runs (162 atoms): 2,088 to 6,656 s each on 4 vCPUs (AMD EPYC, Intel Xeon).", "r²SCAN relaxation, 127 runs (162 atoms): 109 to 982 s each on 16 vCPUs (AMD EPYC, Intel Xeon).", "HSE06 single point, 4 runs (162 atoms): 477 to 1,001 s each on 16 vCPUs (AMD EPYC, Intel Xeon)."]}